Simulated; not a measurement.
{"material": "amorphous Ti₄₄Si₃₃Ta₂₃ oxide", "family": "optical oxide films and glasses", "design": {"base": "Ti", "second": "Si", "second_percent": 33, "third": "Ta", "third_percent": 23, "fourth": null, "fourth_percent": 0}, "nominal_atomic_percent": {"O": 67.9, "Si": 10.59, "Ta": 7.38, "Ti": 14.13}, "method": "One cell of this glass, which learned potentials quenched from the melt and DFT then relaxed. One cell's values scatter about the glass's. Springs kept the hot anions from pairing. So fast a quench leaves more disorder than a real glass has, and the composition may really crystallise or unmix. VASP then calculated the cells in r²SCAN+rVV10 at one k-point, without spin. A learned potential proposes how the ions follow a strain or a field, and directions in which it slides are pinned. That can leave one cell's modulus a fifth too high. The moduli are Voigt's averages, an upper bound. Neighbours are counted within 1.32 times the cation's usual distance to its three nearest anions, and their means are over the cations. The mean bond length averages each kind of bond's median. The formation energy is from the elements' crystals and molecules, with no correction. The electrons' responses are plain r²SCAN's. The spectrum is of independent electrons on a finer mesh, with the empty bands raised by HSE06's shift. Tauc's line is fitted where α is 30,000 to 200,000 per cm, and no gap is given where it ends well below the cells' lowest transitions. The index is at 633 nm, from ε∞ in a finite field, with that spectrum's dispersion.", "check_against_measurements": {"summary": "Against measurements on dense films and bulk glasses of oxides and oxynitrides, this method's mean error, and its root-mean-square error in a change, were: density 1% low and 5% (45 cases); Young's modulus 18% low and 21% (29 cases); index 1% high and 3% (34 cases); dielectric constant κ 3% low and 37% (76 cases); Tauc gap 13% low and 23% (31 cases, and 1 with no value). Over amorphous materials of all sorts, they were 1% high and 2% for 50 bond lengths, and 1% high and 13% for 53 coordination numbers. No formation energy or thermal conductivity was compared.", "properties": {"density": {"bar": "met", "least_change_taken_as_resolved": "12%"}, "Young's modulus": {"bar": "missed, with an error in a change of 21% (23% among films), against a bar of 11% and 64% for predicting no change", "least_change_taken_as_resolved": "26%"}, "refractive index": {"bar": "missed, with an error in a change of 4.1% among films, against a bar of 3.5% and 19% for predicting no change", "least_change_taken_as_resolved": "7%"}, "dielectric constant κ": {"bar": "missed, with an error in a change of 37% (45% among films), against a bar of 15% and 90% for predicting no change", "least_change_taken_as_resolved": "57%"}, "Tauc gap": {"bar": "missed, with an error in a change of 23%, against a bar of 9% and 39% for predicting no change", "least_change_taken_as_resolved": "26%"}, "mean bond length": {"bar": "missed, with an error in a change of 2.7% among films, against a bar of 2% and 22% for predicting no change", "least_change_taken_as_resolved": "4%"}, "mean coordination number": {"bar": "missed, with an error in a change of 13% (15% among films), against a bar of 10% and 69% for predicting no change", "least_change_taken_as_resolved": "17%"}}}, "atoms_in_the_cell": {"O": 65, "Si": 11, "Ta": 6, "Ti": 14}, "density_g_per_cm3": 4.035, "youngs_modulus_gpa": 70.117, "mean_coordination": 4.613, "mean_bond_length_angstrom": 1.801, "formation_energy_ev_per_atom": -3.071, "bulk_modulus_gpa": 46.152, "shear_modulus_gpa": 28.119, "failures": [], "structure_from_the_learned_potential": {"cubic_cell_side_angstrom": 10.868, "positions_angstrom": {"O": [[0.539, 1.354, 4.046], [7.752, 7.056, 1.498], [9.498, 0.816, 0.567], [6.692, 6.288, 6.822], [5.293, 5.454, 2.194], [3.265, 10.588, 3.896], [7.585, 9.491, 0.307], [7.917, 9.371, 2.886], [0.771, 9.527, 3.796], [5.747, 0.143, 9.849], [1.169, 7.432, 0.518], [4.397, 7.127, 5.395], [6.681, 5.795, 4.508], [5.91, 0.732, 4.329], [9.652, 8.282, 5.079], [9.467, 10.088, 9.367], [8.242, 10.67, 5.46], [2.909, 8.074, 3.233], [3.387, 1.224, 10.563], [7.929, 8.138, 8.277], [7.377, 5.659, 10.041], [0.905, 1.274, 9.727], [9.864, 8.576, 1.329], [10.543, 8.184, 7.536], [7.903, 1.537, 8.982], [9.327, 4.984, 4.779], [1.043, 9.413, 9.616], [4.848, 0.118, 1.542], [0.864, 6.139, 8.454], [0.034, 4.047, 2.687], [5.096, 5.763, 8.662], [9.576, 2.122, 5.761], [4.084, 7.049, 0.6], [7.071, 1.529, 0.735], [1.174, 10.495, 1.394], [0.23, 10.855, 6.22], [6.628, 1.424, 6.752], [2.607, 3.266, 9.101], [4.489, 9.809, 6.177], [2.01, 8.581, 5.971], [1.802, 4.282, 4.371], [9.977, 5.815, 0.935], [3.407, 4.52, 7.143], [5.55, 2.92, 8.631], [5.333, 2.636, 2.596], [9.265, 5.796, 7.249], [3.107, 7.552, 9.124], [7.745, 3.7, 7.388], [6.603, 8.35, 5.188], [3.743, 9.5, 10.665], [2.722, 5.152, 1.871], [4.382, 4.062, 4.579], [1.285, 2.523, 6.307], [7.564, 4.059, 2.208], [0.589, 6.212, 5.835], [4.311, 4.441, 10.798], [5.698, 8.085, 9.592], [8.522, 1.625, 3.193], [1.57, 2.903, 0.666], [0.419, 6.827, 3.157], [3.841, 1.807, 5.972], [2.756, 1.935, 2.841], [8.948, 3.587, 0.192], [9.967, 7.522, 9.842], [7.12, 3.367, 4.877]], "Si": [[0.219, 1.529, 5.652], [9.36, 8.589, 8.723], [5.985, 6.902, 5.476], [10.723, 6.447, 7.235], [2.175, 2.224, 10.188], [10.405, 7.273, 0.513], [6.973, 2.433, 8.035], [4.123, 5.522, 1.089], [4.23, 8.038, 10.207], [4.463, 0.063, 10.82], [8.162, 8.619, 1.498]], "Ta": [[1.78, 3.625, 2.393], [2.935, 3.489, 5.778], [7.958, 1.623, 4.918], [5.912, 4.212, 3.494], [8.168, 5.22, 0.806], [0.107, 10.748, 10.616]], "Ti": [[4.275, 4.18, 8.939], [3.503, 8.711, 5.035], [0.11, 5.351, 4.239], [1.658, 0.267, 3.133], [5.131, 0.59, 5.985], [1.357, 8.178, 2.508], [8.017, 4.971, 6.122], [8.12, 9.108, 4.644], [7.524, 0.299, 10.314], [8.515, 2.27, 1.382], [4.554, 1.067, 2.987], [0.3, 9.151, 5.65], [1.379, 7.634, 9.403], [6.613, 6.748, 8.768]]}}, "structure_relaxed_by_dft": {"cubic_cell_side_angstrom": 10.851, "positions_angstrom": {"O": [[0.422, 1.347, 4.097], [7.685, 7.099, 1.738], [9.662, 0.895, 0.652], [6.869, 6.163, 6.262], [5.804, 5.091, 1.494], [3.132, 10.756, 4.039], [7.647, 9.413, 0.344], [8.155, 9.509, 2.922], [0.658, 9.514, 3.843], [5.752, 0.154, 9.972], [1.147, 7.221, 0.56], [4.273, 7.197, 5.662], [5.589, 5.728, 4.001], [5.755, 0.988, 4.359], [9.523, 8.308, 5.189], [9.534, 10.033, 9.404], [7.881, 10.638, 5.485], [2.858, 8.181, 3.289], [3.454, 1.316, 10.651], [7.999, 8.164, 8.13], [7.344, 5.879, 10.062], [1.023, 1.257, 9.796], [9.903, 8.476, 1.323], [10.597, 8.156, 7.537], [7.893, 1.477, 9.042], [9.39, 4.884, 4.786], [1.128, 9.317, 9.673], [4.759, 0.098, 1.7], [1.012, 6.121, 8.425], [0.182, 4.129, 2.558], [5.328, 5.764, 8.267], [9.412, 2.098, 5.858], [4.351, 7.169, 0.792], [7.151, 1.369, 0.908], [1.189, 10.312, 1.448], [0.101, 0.011, 6.283], [6.501, 1.507, 6.843], [2.756, 3.107, 8.811], [4.587, 9.788, 6.159], [1.966, 8.693, 6.061], [1.867, 4.266, 4.311], [9.724, 5.748, 0.939], [3.53, 4.567, 6.879], [5.605, 3.023, 8.805], [5.176, 2.67, 2.162], [9.388, 5.755, 7.338], [3.211, 7.426, 9.31], [7.793, 3.658, 7.491], [6.429, 8.149, 4.649], [3.754, 9.53, 10.687], [3.222, 5.099, 2.041], [4.277, 3.265, 4.376], [1.134, 2.599, 6.289], [7.693, 3.972, 2.478], [0.634, 6.232, 5.786], [4.005, 4.83, 10.412], [5.727, 8.113, 9.539], [8.441, 1.612, 3.298], [1.767, 3.237, 0.446], [0.417, 6.818, 3.164], [3.618, 1.647, 6.371], [2.546, 1.897, 2.626], [8.543, 3.597, 0.208], [9.982, 7.442, 9.812], [6.988, 3.464, 4.9]], "Si": [[0.084, 1.544, 5.692], [9.419, 8.547, 8.717], [5.77, 6.787, 5.205], [10.834, 6.451, 7.229], [2.293, 2.284, 10.076], [10.352, 7.123, 0.516], [6.962, 2.434, 8.147], [4.343, 5.56, 0.937], [4.323, 8.08, 10.303], [4.462, 0.106, 0.091], [8.229, 8.612, 1.592]], "Ta": [[1.94, 3.704, 2.265], [2.889, 3.336, 5.746], [7.789, 1.637, 4.985], [5.905, 4.002, 3.354], [7.842, 5.254, 0.928], [0.184, 10.696, 10.637]], "Ti": [[4.292, 4.28, 8.687], [3.454, 8.733, 5.114], [0.19, 5.305, 4.199], [1.56, 0.27, 3.194], [5.024, 0.64, 6.052], [1.302, 8.226, 2.53], [8.228, 4.874, 6.231], [7.987, 9.065, 4.648], [7.524, 0.246, 10.377], [8.551, 2.265, 1.451], [4.426, 1.264, 3.005], [0.229, 9.167, 5.692], [1.474, 7.545, 9.495], [6.675, 6.841, 8.68]]}}, "run_times": ["melt and quench on the learned potential PET-MAD-S 1.6, 5 runs (96 to 103 atoms): 7,433 to 8,847 s each on 4 vCPUs (AMD EPYC).", "r²SCAN+rVV10 relaxation in VASP, 6 runs (96 to 103 atoms): 530 to 3,626 s each on 16 vCPUs (AMD EPYC, Intel Xeon).", "r²SCAN response to a field in VASP, 4 runs (99 to 103 atoms): 1,497 to 1,653 s each on 16 vCPUs (AMD EPYC, Intel Xeon).", "r²SCAN+rVV10 force constants in VASP, 4 runs (99 to 103 atoms): 579 to 944 s each on 16 vCPUs (AMD EPYC, Intel Xeon).", "r²SCAN+rVV10 elastic constants in VASP, 5 runs (96 to 103 atoms): 806 to 1,267 s each on 16 vCPUs (AMD EPYC, Intel Xeon).", "HSE06 levels in VASP, 4 runs (99 to 103 atoms): 146 to 345 s each on 16 vCPUs (AMD EPYC, Intel Xeon).", "r²SCAN optical spectrum in VASP, 4 runs (99 to 103 atoms): 466 to 949 s each on 16 vCPUs (AMD EPYC, Intel Xeon).", "melt and quench on the learned potential PET-MAD-S 1.6 (with VASP's single points, to correct its pressure) (100 atoms): 5,406 s on 4 vCPUs (AMD EPYC).", "r²SCAN response to a field in VASP (again, by damped steps, as the Born charges had missed their sum rule) (100 atoms): 1,855 s on 16 vCPUs (Intel Xeon).", "r²SCAN+rVV10 elastic constants in VASP, with no result: 998 s on 16 vCPUs (AMD EPYC)."]}